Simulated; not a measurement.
{"film": "amorphous In–Ga–Zn oxide (In:Ga:Zn = 1:2:1)", "defect": "two H in an oxygen vacancy", "method": "Plane-wave PAW DFT in VASP 6.6.1, with the potentials In_d, Ga_d_GW, Zn, O and H, at 450 eV, in a periodic amorphous cell of about 72 metal atoms, made self-consistent at the one k-point (¼, ¼, ¼). Each run begins with a rough one in PBEsol, which in a charged cell gives a BRMIX warning, as it starts from neutral atoms. Every run is a single point at a structure that r²SCAN relaxed in our DFT code, in a cell that a learned potential had quenched. A defect's structure is a minimum from a search about one site. It needn't be the lowest there, nor its charge the stable one. The cell has one defect for about 100 O, and a uniform background cancels any charge. Its O are matched to the perfect film's by the least movement, which also names any vacant site, and a distance from the defect is from the nearest of that site and its H. r²SCAN and LAK are meta-GGAs, and HSE06 is a screened hybrid. A quadrupole coupling, as NMR sees it, is C_Q = eQV_zz/h, where V_zz is the largest principal value in size of the electric field gradient at the nucleus, with the atoms at rest and no spin. η is that tensor's asymmetry, from 0 to 1, and near 1 the sign of C_Q means little. Q is 2.85783 for ²H, −25.58 for ¹⁷O, 772 for ¹¹⁵In, 107 for ⁷¹Ga and 122 for ⁶⁷Zn, in mb (Pyykkö, Mol. Phys. 116, 1328, 2018), the last good to 8%. The cores are frozen, so their polarisation is left out. The atoms described are any H, any hydroxyl's O, the nearest metal to any H on metal and, where electrons are trapped, the nearby metal or pair of metals whose spheres gain most s electrons in r²SCAN. Beside an H, those must also match the metals that hold the electrons in our DFT code. If that leaves no O or no metal, the most changed one is added, which is that within 4 Å whose 1s level the defect moves most, up or down. In, Ga and Zn count as bonded to O within 2.65, 2.35 and 2.5 Å, and to H within 2.45, 2.2 and 2.25, and H to O within 1.3.", "film's_making": "The film is modelled by 8 cubic, periodic and stoichiometric cells of 171 atoms, with no surface and no hydrogen of their own. A learned potential cooled each from a melt, at 10 K/ps from 1,900 to 700 K, at no pressure. r²SCAN relaxed the cells to zero pressure, though a cube keeps a shear stress of about 1 GPa, and aged them: it put a vacancy (neutral, and +2) or a proton at each O, or a hydride beside each metal atom, relaxed, undid that and relaxed again, and kept any form that was over 0.04 eV lower with no O–O or metal–metal bond. A wider search can still find lower ones. A sputtered or ALD film isn't made so, and its structure may differ.", "known_errors": "Against PySCF's r²SCAN with all electrons in 11 small molecules, the gradients at In, Ga and Zn were on average 10 to 12% too small with the usual potentials, and 2 to 4% with semicore ones, which free the next s and p shells. With either they were about 4% too small at O, and 3% too large at H. In four cells of amorphous InGaZnO₄, semicore potentials raised In's by 10%, Ga's by 9% and Zn's by 4%. No value here is corrected for that. In five defects' cells with the usual potentials, a cutoff of 600 eV or four k-points moved an element's in r²SCAN by under 1% on average. No larger cell was tried, and no second code has repeated a film.", "lab_check": "Against seven measured couplings of Zn, Ga and O in crystalline oxides and hydroxides, r²SCAN's median miss was 20%, which misses our bar of 15%, LAK's 20% and HSE06's 18%. r²SCAN's were 20 to 26% too small at three Ga, 43% at the one Zn, and up to 17% too large at three O. With semicore potentials, which we tried afterwards, its median miss was 18%. We found none at In or H, or in a film.", "series": "Quadrupole couplings: pairs of H in oxygen vacancies in amorphous In–Ga–Zn oxide (In:Ga:Zn = 1:2:1)", "cell": {"name": "cell 3, site 150", "atoms_with_no_defect": "In18 Ga36 Zn18 O99", "side_Å": 12.83, "film's_density_g/cm³": 5.66}, "charge": "0", "hydrogen_is": "two H on metals", "metals_about_the_vacant_site_in_the_perfect_film": "InGa2Zn", "atoms_within_4_Å_of_the_defect_or_described_below,_by_their_numbers_in_this_cell,_xyz_in_Å": "the vacant site: 0.08 0.32 -0.22; H 170: 0.00 0.00 0.00; H 171: 2.14 1.25 0.06; Ga 53: -1.27 -0.85 0.66; In 17: 0.78 2.13 0.80; Zn 71: 1.53 -0.74 -0.89; Zn 66: 2.58 2.13 -1.70; O 120: -0.80 2.39 -0.80; O 91: 2.93 0.23 -1.87; O 150: 1.61 3.58 -0.81; O 152: -1.19 -2.18 -0.67; O 148: 1.81 -1.71 0.73; O 95: 1.27 0.62 2.51; O 158: -2.64 0.40 0.54; O 100: -0.72 -1.43 2.33; Ga 21: 1.12 -1.20 2.42; Ga 19: -0.58 1.89 -2.63; O 132: 2.14 3.20 2.29; O 136: -1.53 0.27 -2.85; O 166: 1.04 -1.52 -2.61; Zn 70: -2.47 2.33 0.35; O 98: -0.96 2.77 1.88; In 9: -0.98 -1.87 -2.73; Ga 23: 2.18 1.81 3.49; O 147: 1.14 1.88 -3.22; O 119: 5.07 1.55 2.05; Zn 60: 2.58 4.81 0.27; O 117: 4.38 4.05 -0.23; Ga 28: 5.35 2.97 0.86; Zn 65: 4.58 -0.66 -2.12; O 153: 5.93 1.55 -0.25; Ga 26: 5.68 0.03 1.03; O 159: 3.84 3.02 -2.97; O 88: -3.12 -2.12 1.03; O 143: 4.52 -1.07 2.19; Zn 63: 1.90 0.15 -3.72", "about_this_form": ["The film doesn't go back once this defect is undone, so its changes include a lasting rearrangement."], "nuclei": [{"nucleus": "²H of atom 170", "is": "an H on metal", "neighbours_(and_how_many_O_each_metal_has)": "Ga at 1.66 Å (4 O), Zn at 1.92 Å (3 O), In at 2.40 Å (5 O); nearest O at 2.58 and 2.60 Å", "C_Q_MHz": {"r²SCAN": 0.056, "LAK": 0.058, "HSE06": 0.058}, "η": {"r²SCAN": 0.41, "LAK": 0.4, "HSE06": 0.42}}, {"nucleus": "²H of atom 171", "is": "an H on metal", "neighbours_(and_how_many_O_each_metal_has)": "In at 1.79 Å (5 O), Zn at 2.02 Å (4 O); nearest O at 2.32 and 2.55 Å", "C_Q_MHz": {"r²SCAN": 0.044, "LAK": 0.046, "HSE06": 0.044}, "η": {"r²SCAN": 0.27, "LAK": 0.27, "HSE06": 0.28}}, {"nucleus": "¹⁷O of atom 150", "is": "the most changed O within 4 Å", "neighbours_(and_how_many_O_each_metal_has)": "Zn at 1.90 Å (5 O), Zn at 1.96 Å (4 O), In at 2.11 Å (6 O), In at 2.33 Å (5 O)", "from_the_defect_Å": 2.55, "in_the_perfect_film": "Zn at 1.99 Å (4 O), Zn at 1.99 Å (5 O), In at 2.12 Å (5 O), In at 2.23 Å (6 O)", "moved_from_there_Å": 0.42, "in_the_perfect_film_in_r²SCAN": {"C_Q_MHz": -2.45, "η": 0.59}, "C_Q_MHz": {"r²SCAN": 1.95, "LAK": 1.79, "HSE06": 2.01}, "η": {"r²SCAN": 0.74, "LAK": 0.73, "HSE06": 0.77}}, {"nucleus": "⁷¹Ga of atom 53", "is": "the nearest metal to an H on metal", "neighbours": "O at 1.85, 1.86, 1.88 and 2.28 Å; H at 1.66 Å; nearest metal Ga at 2.87 Å", "from_the_defect_Å": 1.66, "in_the_perfect_film": "O at 1.84, 1.86, 1.88, 1.98 and 2.22 Å; nearest metal Ga at 2.86 Å", "moved_from_there_Å": 0.08, "in_the_perfect_film_in_r²SCAN": {"C_Q_MHz": 18.0, "η": 0.26}, "C_Q_MHz": {"r²SCAN": 8.7, "LAK": 8.9, "HSE06": 9.1}, "η": {"r²SCAN": 0.56, "LAK": 0.55, "HSE06": 0.56}}, {"nucleus": "¹¹⁵In of atom 17", "is": "the nearest metal to an H on metal", "neighbours": "O at 2.14, 2.27, 2.28, 2.33 and 2.33 Å; H at 1.79 and 2.40 Å; nearest metal Ga at 3.05 Å", "from_the_defect_Å": 1.79, "in_the_perfect_film": "O at 2.08, 2.12, 2.16, 2.19 and 2.27 Å; nearest metal Ga at 2.99 Å", "moved_from_there_Å": 0.18, "in_the_perfect_film_in_r²SCAN": {"C_Q_MHz": -111, "η": 0.96}, "C_Q_MHz": {"r²SCAN": -363, "LAK": -364, "HSE06": -382}, "η": {"r²SCAN": 0.62, "LAK": 0.61, "HSE06": 0.6}}], "other_atoms_within_4_Å": {"columns": "the atom (and its neighbours), its distance from the defect in Å, C_Q in MHz in the perfect film in r²SCAN, the same here in r²SCAN, LAK and HSE06, and η here in r²SCAN", "rows": ["Zn 71 (3 O and 1 H, was 4 O) 1.92 18.4 29.8 30.2 30.0 0.76", "Zn 66 (4 O and 1 H, was 4 O) 2.02 15.7 -22.9 23.7 -23.8 1.00", "O 120 (In2GaZn, was InGaZn) 2.32 4.58 -2.41 -2.32 -2.44 0.17", "O 91 (Zn4, was Zn3) 2.32 3.33 2.10 1.97 2.13 0.29", "O 152 (InGa2) 2.57 4.97 4.96 4.64 5.20 0.33", "O 148 (InGaZn) 2.60 4.64 5.04 4.59 5.29 0.52", "O 95 (InGa2) 2.68 5.58 5.43 5.10 5.61 0.68", "O 158 (Ga2Zn) 2.73 5.04 5.00 4.72 5.20 0.03", "O 100 (InGa2) 2.83 5.52 5.04 4.67 5.29 0.26", "Ga 21 (4 O) 2.92 12.5 14.4 14.3 14.6 0.85", "Ga 19 (4 O) 2.95 21.4 17.8 17.8 18.6 0.53", "O 132 (InGa2) 2.96 4.38 4.37 4.05 4.58 0.35", "O 136 (InGa2) 3.08 5.25 5.79 5.38 6.05 0.33", "O 166 (InGaZn2) 3.17 2.32 2.91 2.63 3.06 0.38", "Zn 70 (4 O, was 5 O) 3.29 23.1 20.3 20.8 20.6 0.93", "O 98 (InGaZn2) 3.39 3.57 3.50 3.27 3.68 0.14", "In 9 (5 O) 3.45 288 -288 -286 -304 0.98", "Ga 23 (4 O) 3.48 -22.1 22.3 22.4 23.4 0.82", "O 147 (GaZn2) 3.48 4.38 3.41 3.24 3.53 0.79", "O 119 (Ga3) 3.55 4.53 4.55 4.25 4.75 0.39", "Zn 60 (5 O) 3.59 19.8 -22.9 -23.3 -23.7 0.66", "O 117 (InGaZn) 3.60 5.92 5.77 5.44 5.96 0.64", "Ga 28 (4 O) 3.73 36.3 39.0 38.8 40.1 0.28", "Zn 65 (4 O) 3.78 -19.3 -11.2 -11.3 -11.7 0.43", "O 153 (Ga3) 3.81 5.52 5.20 4.83 5.42 0.22", "Ga 26 (5 O) 3.86 14.2 13.3 13.2 13.5 0.50", "O 159 (In2Zn2) 3.90 1.44 -1.75 -1.70 -1.81 0.17", "O 88 (InGa3) 3.91 4.51 4.33 4.11 4.48 0.09", "O 143 (InGa2) 3.94 5.48 5.36 4.94 5.61 0.69", "Zn 63 (5 O, was 4 O) 3.95 -40.8 -19.7 -20.1 -20.5 0.73"]}, "run_times": ["r²SCAN ground state, with core levels and field gradients, in VASP, 2 runs (171 to 172 atoms): 726 to 829 s each on 16 vCPUs (AMD EPYC, Intel Xeon).", "LAK ground state, with core levels and field gradients, in VASP (172 atoms): 956 s on 16 vCPUs (AMD EPYC).", "HSE06 ground state, with core levels and field gradients, in VASP (172 atoms): 3,796 s on 16 vCPUs (AMD EPYC)."]}